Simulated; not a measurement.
{"formula": "ScAu3Al", "space_group": "C2/m", "property": "Bader charges", "method": {"name": "r²SCAN, with Bader's analysis of the density", "program": "our DFT code", "known_error": "In our tests on over 100 crystals, our DFT code's and VASP's mean charges of an element differed by 0.01 e in the median, and by about 0.3 e at most, in perchlorates, where our DFT code's match a calculation with all the electrons."}, "notes": ["Sites are numbered by element in the order of the structure's list, and are given only where an element's atoms differ by 0.05 e or more.", "A Bader charge is not an oxidation state: in a salt it's usually smaller, and in an alloy it also counts how the atoms share the space.", "Our own script averages the atoms' charges, and gives any maximum of the density on a bond between two like atoms of a non-metal or metalloid to those atoms.", "Electrons between the atoms, as in an electride, count as an atom's unless the density has a maximum there.", "The values leave out spin–orbit coupling."], "structure": {"cell": {"a": 14.559, "b": 4.877, "c": 4.92, "beta": 92.31}, "sites": [["Sc", "4i", 0.1496, 0, 0.2721], ["Au", "4i", 0.0536, 0, 0.7584], ["Au", "4i", 0.2506, 0, 0.7915], ["Au", "4i", 0.4477, 0, 0.7458], ["Al", "4i", 0.361, 0, 0.2518]], "relaxed_in": "r²SCAN", "starting_structure": "a calculated one from the Alexandria database"}, "values": {"mean_charges_e": {"Sc": 1.67, "Au": -1.09, "Al": 1.61}, "charges_of_unlike_sites_e": {"Au1": -0.96, "Au2": -1.34, "Au3": -0.98}, "mean_basin_volumes_Å3": {"Sc": 10.2, "Au": 22.8, "Al": 8.8}}, "ground_state": {"method": "r²SCAN", "program": "our DFT code", "energy_above_hull_meV_per_atom": 33, "magnetic_order": "none"}, "run_times": {"this_property": ["Our DFT code, r²SCAN single point with Bader charges (10 atoms, 480 k-points): 17 s on 16 vCPUs (AMD EPYC)."]}}